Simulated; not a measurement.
{"formula": "CrFe12Ge3", "space_group": "Pm-3m", "property": "magnetic ground state among collinear orders", "method": {"name": "r²SCAN", "program": "dft", "known_error": "On metals of V to Ni other than oxides and halides in our tests, it told rightly whether a magnet has a net moment or is an antiferromagnet in 82 of 96, made strong magnets' net moments 14% too large on average, and gave moments to 13 of 22 that have no magnetic order. Its competing phases and elements may have used any of our builds. Put on one zero, their energies agreed within 0.13 meV per atom in nine of ten, but about one magnetic run in fifty ended in another state."}, "notes": ["The moments are spins alone, and a site's is that within a sphere whose radius is about 0.4 of its atom's shortest bond.", "A label such as Fe1 counts that element's sites, in the structure's order.", "Moments that are too large can reverse the polarisation's sign, as they do in iron.", "r²SCAN puts the magnetic metals Cr, Fe and Co too low in energy beside many of their compounds, so one that has been made can seem unstable, most of all where that element is among its competing phases.", "In our tests r²SCAN made most magnetic metals' net moments too large, a few by over half. A weak moment can be several times too large, and even a large one may not be real."], "caution": "Some of these results are doubtful; see the notes after them.", "values": {"magnetic_order": "ferrimagnetic", "kind_of_order_is_decided_in_this_method": true, "net_moment_μB_per_formula_unit": 26.69, "magnetisation_T": 1.63, "site_moments_μB": {"Cr": -2.31, "Fe1": 2.82, "Fe2": 2.64, "Fe3": 2.46, "Ge": -0.06}, "spin_polarisation_at_fermi_level_percent": -44, "list_of_orders": [{"order": "the ground state's order (spins opposed in all of the Cr–Fe3 pairs at 2.47 Å, none of the Fe2–Fe3 pairs at 2.48 Å and none of the Fe1–Fe3 pairs at 2.51 Å)", "energy_meV_per_magnetic_atom": 0}, {"order": "spins opposed in 3/4 of the Cr–Fe3 pairs at 2.47 Å, 1/4 of the Fe2–Fe3 pairs at 2.48 Å and 1/4 of the Fe1–Fe3 pairs at 2.51 Å", "energy_meV_per_magnetic_atom": 61}, {"order": "spins opposed in all of the Cr–Fe3 pairs at 2.47 Å, 1/3 of the Fe2–Fe3 pairs at 2.48 Å and none of the Fe1–Fe3 pairs at 2.51 Å", "energy_meV_per_magnetic_atom": 92}]}, "structure": {"cell": {"a": 5.755}, "sites": [["Cr", "1a", 0, 0, 0], ["Fe", "1b", 0.5, 0.5, 0.5], ["Fe", "3d", 0.5, 0, 0], ["Fe", "8g", 0.2478, 0.2478, 0.2478], ["Ge", "3c", 0, 0.5, 0.5]], "relaxed_in": "r²SCAN", "starting_structure": "a calculated one, made by putting other elements into a structure from the Materials Project or the Crystallography Open Database and relaxing it with the learned potential PET-OMat"}, "ground_state": {"method": "r²SCAN", "program": "dft", "energy_above_hull_meV_per_atom": 91}, "notes_on_the_results": {"notes": ["By their coarse meshes of k-points, the list's energies can be several meV off.", "The polarisation is averaged over about 0.1 eV, and is negative since it favours the minority spin.", "Spins are opposed in all of the Cr–Fe3 pairs at 2.47 Å and in none of the Fe2–Fe3 pairs at 2.48 Å.", "This is the lowest state found from 44 collinear starts. The list's distances and energies, per Cr or Fe atom, are from rougher runs with fewer k-points, on the structure relaxed from parallel spins. Some spins of a parallel start turned over by themselves, so there is no relaxed parallel state to compare with. The list leaves out further states, from +115 up."]}}